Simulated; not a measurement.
{"material": "InSb/Cd₀.₁₂₅Mg₀.₈₇₅Te on InSb(110)", "family": "junctions between semiconductors of different families", "design": {"substrate": "InSb", "face": "110", "first": "InSb", "second": "Cd0.125Mg0.875Te"}, "junction": "InSb/Cd₀.₁₂₅Mg₀.₈₇₅Te on InSb(110)", "substrate": "InSb", "face": "110", "method": "VASP. Each layer is strained to the substrate's lattice and relaxed in r²SCAN+rVV10. Its band edges are HSE06's, plus the shift that spin–orbit coupling gives the valence edge in r²SCAN. A superlattice of the two, relaxed in r²SCAN, lines them up. An alloy's conduction edge is the centre of its lowest unfolded valley. Its valence edge comes from the centre of its cell's three top levels, split again by the standard three-band formula, with its parents' calculated splitting under this strain and the cell's own strength of spin–orbit coupling.", "check_against_measurements": {"summary": "Against 14 measured junctions between families, the barrier for holes missed by 0.38 eV on average and by up to 0.75. Ten have germanium or its tin alloy as one side, six of them from one laboratory, and all ten steps came out too large in size. Only two join a III–V to a II–VI, and both came out about 0.2 eV too small. The other two, with silicon and copper chloride, came out 0.6 eV too small, and silicon-rich layers were left out of these rules after that was seen. Ten were measured on (001), where the offset depends on the interface's make-up, and all were calculated on (110). Barriers for electrons missed by 0.34 on average, their changes were no better than predicting none, and the gaps weren't scored.", "properties": {"barrier for holes": {"bar": "missed, with values 0.38 eV off on average against a bar of 0.34, though its error in a change is 0.17 where predicting no change has 0.49", "least_change_taken_as_resolved": "0.65 eV"}}, "failed": {"barrier for electrons": "an error in a change of 0.34 eV, against a bar of 0.17 and 0.33 for predicting no change"}}, "limits": "The atoms are at rest and the interfaces abrupt. Each layer is taken as coherent and uniform, whether or not it could be grown so. This method's gaps are mostly too small, by up to about 0.3 eV in cubic III–V compounds, 0.5 in cubic II–VI ones and 0.9 in ZnO, so it can close a narrow gap that is really open. Real interfaces between families mix and dope each other, which is left out. Against the centre of the top levels in cells of 256 atoms, in r²SCAN without spin–orbit coupling, an alloy's valence edge was mostly within 0.04 eV, but up to 0.12 too low in alloys of very unlike anions, whose highest, partly localised level lay up to 0.18 above it. The small cell also mixes the valleys, so the conduction edge can lie 0.3 eV above the cell's lowest level, and is then uncertain by about 0.1.", "definition": "A barrier is the step in energy that a carrier meets in passing from the first layer into the second, as the mean of the superlattice's two interfaces. For electrons it is the second layer's conduction edge less the first's, and for holes the first layer's valence edge less the second's.", "barriers_eV": {"HSE06": {"electrons": 1.164, "holes": 1.363}, "HSE06 with spin–orbit coupling": {"electrons": 1.164, "holes": 1.369}}, "alignment_as_calculated": "of type I, with both carriers in the first layer", "first_layer": {"material": "InSb", "cell": "four atoms", "unstrained_a_by_Vegards_law_A": 6.527, "mean_strain_in_plane_percent": 0.0, "strain_along_growth_axis_percent": 0.0, "mean_tensile_stress_in_plane_GPa": 0.0, "mean_bond_lengths_A": {"In–Sb": 2.826}, "band_gap_eV": {"HSE06": 0.308, "HSE06 with spin–orbit coupling": 0.077}, "HSE06_valleys_above_conduction_edge_eV": {"Γ": [-0.0], "L": [0.74, 0.74, 0.74, 0.74], "Δ": [1.42, 1.42, 1.42], "X": [1.55, 1.55, 1.55]}, "r2SCAN_splitting_of_top_two_valence_bands_eV": 0.0, "structure_before_relaxing": {"cell_A": [[4.615, 0.0, 0.0], [0.0, 6.527, 0.0], [0.0, 0.0, 4.615]], "symbols": ["In", "Sb", "In", "Sb"], "positions_A": [[0.0, 0.0, 1.154], [0.0, 1.632, 3.461], [2.308, 3.264, 3.461], [2.308, 4.895, 1.154]]}, "structure_after_relaxing": {"cell_A": [[4.615, 0.0, 0.0], [0.0, 6.527, 0.0], [0.0, 0.0, 4.615]], "symbols": ["In", "Sb", "In", "Sb"], "positions_A": [[0.0, 0.0, 1.154], [0.0, 1.632, 3.461], [2.308, 3.264, 3.461], [2.308, 4.895, 1.154]]}}, "second_layer": {"material": "Cd0.125Mg0.875Te", "cell": "one special quasirandom structure of 32 atoms", "unstrained_a_by_Vegards_law_A": 6.461, "mean_strain_in_plane_percent": 1.02, "strain_along_growth_axis_percent": -0.89, "mean_tensile_stress_in_plane_GPa": 0.7, "mean_bond_lengths_A": {"Cd–Te": 2.84, "Mg–Te": 2.804}, "band_gap_eV": {"HSE06": 2.834, "HSE06 with spin–orbit coupling": 2.61}, "HSE06_valleys_above_conduction_edge_eV": {"Γ": [0.0], "X": [0.6, 0.59, 0.61], "Δ": [0.73, 0.73, 0.74], "L": [0.83, 0.81, 0.92, 0.92]}, "splitting_of_top_two_valence_bands_from_its_parents_under_this_strain_eV": 0.069, "small_cells_own_highest_level_above_the_valence_edge_eV": 0.003, "structure_before_relaxing": {"cell_A": [[9.231, 0.0, 0.0], [0.0, 13.054, 0.0], [0.0, 0.0, 9.082]], "symbols": ["Cd", "Te", "Mg", "Te", "Mg", "Te", "Cd", "Te", "Mg", "Te", "Mg", "Te", "Mg", "Te", "Mg", "Te", "Mg", "Te", "Mg", "Te", "Mg", "Te", "Mg", "Te", "Mg", "Te", "Mg", "Te", "Mg", "Te", "Mg", "Te"], "positions_A": [[0.0, 0.0, 1.135], [0.0, 1.632, 3.406], [2.308, 3.264, 3.406], [2.308, 4.895, 1.135], [0.0, 0.0, 5.676], [0.0, 1.632, 7.946], [2.308, 3.264, 7.946], [2.308, 4.895, 5.676], [0.0, 6.527, 1.135], [0.0, 8.159, 3.406], [2.308, 9.79, 3.406], [2.308, 11.422, 1.135], [0.0, 6.527, 5.676], [0.0, 8.159, 7.946], [2.308, 9.79, 7.946], [2.308, 11.422, 5.676], [4.615, 0.0, 1.135], [4.615, 1.632, 3.406], [6.923, 3.264, 3.406], [6.923, 4.895, 1.135], [4.615, 0.0, 5.676], [4.615, 1.632, 7.946], [6.923, 3.264, 7.946], [6.923, 4.895, 5.676], [4.615, 6.527, 1.135], [4.615, 8.159, 3.406], [6.923, 9.79, 3.406], [6.923, 11.422, 1.135], [4.615, 6.527, 5.676], [4.615, 8.159, 7.946], [6.923, 9.79, 7.946], [6.923, 11.422, 5.676]]}, "structure_after_relaxing": {"cell_A": [[9.231, 0.0, 0.0], [0.0, 13.054, 0.0], [0.0, 0.0, 9.056]], "symbols": ["Cd", "Te", "Mg", "Te", "Mg", "Te", "Cd", "Te", "Mg", "Te", "Mg", "Te", "Mg", "Te", "Mg", "Te", "Mg", "Te", "Mg", "Te", "Mg", "Te", "Mg", "Te", "Mg", "Te", "Mg", "Te", "Mg", "Te", "Mg", "Te"], "positions_A": [[-0.002, -0.023, 1.143], [-0.001, 1.663, 3.427], [2.309, 3.251, 3.395], [2.308, 4.926, 1.158], [0.0, -0.019, 5.66], [-0.023, 1.641, 7.903], [2.315, 3.254, 7.921], [2.309, 4.93, 5.629], [-0.002, 6.519, 1.131], [0.0, 8.172, 3.395], [2.308, 9.777, 3.399], [2.335, 11.413, 1.133], [-0.002, 6.519, 5.659], [-0.002, 8.171, 7.923], [2.305, 9.778, 7.922], [2.308, 11.433, 5.66], [4.614, -0.007, 1.133], [4.615, 1.645, 3.394], [6.92, 3.256, 3.396], [6.923, 4.908, 1.132], [4.615, -0.014, 5.654], [4.645, 1.622, 7.92], [6.922, 3.26, 7.924], [6.923, 4.909, 5.66], [4.617, 6.52, 1.131], [4.617, 8.17, 3.396], [6.925, 9.776, 3.398], [6.892, 11.409, 1.134], [4.618, 6.52, 5.659], [4.613, 8.169, 7.922], [6.921, 9.777, 7.921], [6.923, 11.431, 5.659]]}}, "superlattice_before_relaxing": {"cell_A": [[9.231, 0.0, 0.0], [0.0, 13.054, 0.0], [0.0, 0.0, 36.572]], "symbols": ["In", "Sb", "In", "Sb", "In", "Sb", "In", "Sb", "In", "Sb", "In", "Sb", "In", "Sb", "In", "Sb", "In", "Sb", "In", "Sb", "In", "Sb", "In", "Sb", "In", "Sb", "In", "Sb", "In", "Sb", "In", "Sb", "In", "Sb", "In", "Sb", "In", "Sb", "In", "Sb", "In", "Sb", "In", "Sb", "In", "Sb", "In", "Sb", "In", "Sb", "In", "Sb", "In", "Sb", "In", "Sb", "In", "Sb", "In", "Sb", "In", "Sb", "In", "Sb", "Cd", "Te", "Mg", "Te", "Mg", "Te", "Cd", "Te", "Mg", "Te", "Mg", "Te", "Mg", "Te", "Mg", "Te", "Mg", "Te", "Mg", "Te", "Mg", "Te", "Mg", "Te", "Mg", "Te", "Mg", "Te", "Mg", "Te", "Mg", "Te", "Cd", "Te", "Mg", "Te", "Mg", "Te", "Cd", "Te", "Mg", "Te", "Mg", "Te", "Mg", "Te", "Mg", "Te", "Mg", "Te", "Mg", "Te", "Mg", "Te", "Mg", "Te", "Mg", "Te", "Mg", "Te", "Mg", "Te", "Mg", "Te"], "positions_A": [[0.0, 0.0, 1.154], [0.0, 1.632, 3.461], [2.308, 3.264, 3.461], [2.308, 4.895, 1.154], [0.0, 0.0, 5.769], [0.0, 1.632, 8.077], [2.308, 3.264, 8.077], [2.308, 4.895, 5.769], [0.0, 0.0, 10.384], [0.0, 1.632, 12.692], [2.308, 3.264, 12.692], [2.308, 4.895, 10.384], [0.0, 0.0, 15.0], [0.0, 1.632, 17.307], [2.308, 3.264, 17.307], [2.308, 4.895, 15.0], [0.0, 6.527, 1.154], [0.0, 8.159, 3.461], [2.308, 9.79, 3.461], [2.308, 11.422, 1.154], [0.0, 6.527, 5.769], [0.0, 8.159, 8.077], [2.308, 9.79, 8.077], [2.308, 11.422, 5.769], [0.0, 6.527, 10.384], [0.0, 8.159, 12.692], [2.308, 9.79, 12.692], [2.308, 11.422, 10.384], [0.0, 6.527, 15.0], [0.0, 8.159, 17.307], [2.308, 9.79, 17.307], [2.308, 11.422, 15.0], [4.615, 0.0, 1.154], [4.615, 1.632, 3.461], [6.923, 3.264, 3.461], [6.923, 4.895, 1.154], [4.615, 0.0, 5.769], [4.615, 1.632, 8.077], [6.923, 3.264, 8.077], [6.923, 4.895, 5.769], [4.615, 0.0, 10.384], [4.615, 1.632, 12.692], [6.923, 3.264, 12.692], [6.923, 4.895, 10.384], [4.615, 0.0, 15.0], [4.615, 1.632, 17.307], [6.923, 3.264, 17.307], [6.923, 4.895, 15.0], [4.615, 6.527, 1.154], [4.615, 8.159, 3.461], [6.923, 9.79, 3.461], [6.923, 11.422, 1.154], [4.615, 6.527, 5.769], [4.615, 8.159, 8.077], [6.923, 9.79, 8.077], [6.923, 11.422, 5.769], [4.615, 6.527, 10.384], [4.615, 8.159, 12.692], [6.923, 9.79, 12.692], [6.923, 11.422, 10.384], [4.615, 6.527, 15.0], [4.615, 8.159, 17.307], [6.923, 9.79, 17.307], [6.923, 11.422, 15.0], [9.228, 13.031, 19.605], [9.229, 1.663, 21.888], [2.309, 3.251, 21.856], [2.308, 4.926, 19.619], [0.0, 13.035, 24.121], [9.207, 1.641, 26.364], [2.315, 3.254, 26.382], [2.309, 4.93, 24.09], [9.229, 6.519, 19.592], [0.0, 8.172, 21.856], [2.308, 9.777, 21.86], [2.335, 11.413, 19.594], [9.229, 6.519, 24.12], [9.229, 8.171, 26.384], [2.305, 9.778, 26.383], [2.308, 11.433, 24.121], [4.614, 13.047, 19.594], [4.615, 1.645, 21.855], [6.92, 3.256, 21.857], [6.923, 4.908, 19.593], [4.615, 13.04, 24.115], [4.645, 1.622, 26.381], [6.922, 3.26, 26.386], [6.923, 4.909, 24.121], [4.617, 6.52, 19.592], [4.617, 8.17, 21.857], [6.925, 9.776, 21.86], [6.892, 11.409, 19.595], [4.618, 6.52, 24.12], [4.613, 8.169, 26.383], [6.921, 9.777, 26.382], [6.923, 11.431, 24.12], [9.228, 13.031, 28.66], [9.229, 1.663, 30.944], [2.309, 3.251, 30.911], [2.308, 4.926, 28.675], [0.0, 13.035, 33.176], [9.207, 1.641, 35.419], [2.315, 3.254, 35.437], [2.309, 4.93, 33.146], [9.229, 6.519, 28.647], [0.0, 8.172, 30.911], [2.308, 9.777, 30.916], [2.335, 11.413, 28.65], [9.229, 6.519, 33.176], [9.229, 8.171, 35.44], [2.305, 9.778, 35.439], [2.308, 11.433, 33.177], [4.614, 13.047, 28.649], [4.615, 1.645, 30.911], [6.92, 3.256, 30.912], [6.923, 4.908, 28.649], [4.615, 13.04, 33.17], [4.645, 1.622, 35.437], [6.922, 3.26, 35.441], [6.923, 4.909, 33.176], [4.617, 6.52, 28.648], [4.617, 8.17, 30.913], [6.925, 9.776, 30.915], [6.892, 11.409, 28.65], [4.618, 6.52, 33.176], [4.613, 8.169, 35.439], [6.921, 9.777, 35.438], [6.923, 11.431, 33.175]]}, "superlattice_after_relaxing": {"cell_A": [[9.231, 0.0, 0.0], [0.0, 13.054, 0.0], [0.0, 0.0, 36.572]], "symbols": ["In", "Sb", "In", "Sb", "In", "Sb", "In", "Sb", "In", "Sb", "In", "Sb", "In", "Sb", "In", "Sb", "In", "Sb", "In", "Sb", "In", "Sb", "In", "Sb", "In", "Sb", "In", "Sb", "In", "Sb", "In", "Sb", "In", "Sb", "In", "Sb", "In", "Sb", "In", "Sb", "In", "Sb", "In", "Sb", "In", "Sb", "In", "Sb", "In", "Sb", "In", "Sb", "In", "Sb", "In", "Sb", "In", "Sb", "In", "Sb", "In", "Sb", "In", "Sb", "Cd", "Te", "Mg", "Te", "Mg", "Te", "Cd", "Te", "Mg", "Te", "Mg", "Te", "Mg", "Te", "Mg", "Te", "Mg", "Te", "Mg", "Te", "Mg", "Te", "Mg", "Te", "Mg", "Te", "Mg", "Te", "Mg", "Te", "Mg", "Te", "Cd", "Te", "Mg", "Te", "Mg", "Te", "Cd", "Te", "Mg", "Te", "Mg", "Te", "Mg", "Te", "Mg", "Te", "Mg", "Te", "Mg", "Te", "Mg", "Te", "Mg", "Te", "Mg", "Te", "Mg", "Te", "Mg", "Te", "Mg", "Te"], "positions_A": [[-0.002, -0.034, 1.248], [-0.005, 1.724, 3.452], [2.308, 3.353, 3.456], [2.308, 4.934, 1.124], [-0.0, 0.081, 5.757], [-0.0, 1.709, 8.07], [2.308, 3.34, 8.082], [2.308, 4.971, 5.773], [-0.0, 0.076, 10.378], [-0.0, 1.708, 12.688], [2.308, 3.344, 12.704], [2.307, 4.972, 10.392], [-0.0, 0.091, 15.006], [0.0, 1.672, 17.338], [2.329, 3.25, 17.207], [2.309, 4.998, 15.0], [-0.021, 6.512, 1.25], [-0.001, 8.26, 3.46], [2.308, 9.902, 3.43], [2.307, 11.422, 1.062], [-0.0, 6.607, 5.759], [0.0, 8.235, 8.073], [2.308, 9.868, 8.075], [2.308, 11.5, 5.764], [-0.0, 6.605, 10.385], [-0.0, 8.237, 12.697], [2.308, 9.873, 12.704], [2.308, 11.498, 10.388], [-0.0, 6.64, 15.029], [-0.0, 8.159, 17.4], [2.31, 9.756, 17.216], [2.312, 11.514, 15.011], [4.617, -0.035, 1.245], [4.62, 1.723, 3.45], [6.923, 3.373, 3.435], [6.923, 4.889, 1.06], [4.616, 0.082, 5.757], [4.615, 1.708, 8.072], [6.923, 3.341, 8.077], [6.923, 4.972, 5.765], [4.615, 0.077, 10.384], [4.615, 1.708, 12.695], [6.923, 3.344, 12.703], [6.923, 4.971, 10.389], [4.615, 0.109, 15.026], [4.615, 1.626, 17.4], [6.902, 3.25, 17.211], [6.922, 4.998, 15.001], [4.636, 6.513, 1.251], [4.617, 8.261, 3.461], [6.923, 9.902, 3.439], [6.923, 11.416, 1.067], [4.615, 6.607, 5.758], [4.615, 8.234, 8.072], [6.923, 9.868, 8.077], [6.923, 11.501, 5.769], [4.615, 6.605, 10.384], [4.615, 8.239, 12.692], [6.923, 9.873, 12.704], [6.923, 11.498, 10.389], [4.615, 6.64, 15.021], [4.616, 8.152, 17.395], [6.921, 9.756, 17.215], [6.919, 11.514, 15.01], [9.231, 13.049, 19.556], [9.23, 1.595, 21.926], [2.311, 3.163, 21.874], [2.309, 4.851, 19.629], [0.001, 12.957, 24.135], [9.201, 1.583, 26.364], [2.314, 3.199, 26.377], [2.311, 4.878, 24.082], [9.231, 6.466, 19.625], [-0.0, 8.101, 21.895], [2.306, 9.69, 21.88], [2.324, 11.363, 19.632], [9.225, 6.455, 24.147], [9.23, 8.114, 26.395], [2.308, 9.712, 26.376], [2.31, 11.366, 24.122], [4.615, 12.993, 19.63], [4.617, 1.574, 21.9], [6.921, 3.169, 21.886], [6.922, 4.851, 19.637], [4.617, 12.966, 24.14], [4.648, 1.563, 26.393], [6.918, 3.208, 26.384], [6.921, 4.852, 24.124], [4.615, 6.469, 19.627], [4.617, 8.104, 21.895], [6.926, 9.691, 21.875], [6.908, 11.365, 19.629], [4.623, 6.458, 24.145], [4.616, 8.111, 26.395], [6.922, 9.712, 26.374], [6.922, 11.363, 24.118], [9.228, 12.972, 28.663], [9.228, 1.605, 30.951], [2.313, 3.182, 30.892], [2.308, 4.875, 28.67], [0.002, 12.949, 33.162], [9.215, 1.57, 35.407], [2.308, 3.256, 35.479], [2.308, 4.86, 33.113], [9.224, 6.461, 28.651], [-0.003, 8.11, 30.911], [2.308, 9.701, 30.893], [2.338, 11.349, 28.638], [9.228, 6.431, 33.151], [9.229, 8.116, 35.398], [2.307, 9.731, 35.408], [2.308, 11.361, 33.134], [4.614, 12.986, 28.658], [4.616, 1.582, 30.912], [6.916, 3.191, 30.888], [6.922, 4.854, 28.64], [4.613, 12.954, 33.15], [4.631, 1.57, 35.4], [6.923, 3.199, 35.404], [6.922, 4.84, 33.139], [4.621, 6.462, 28.652], [4.618, 8.105, 30.916], [6.922, 9.704, 30.894], [6.888, 11.345, 28.639], [4.618, 6.431, 33.156], [4.616, 8.118, 35.401], [6.923, 9.734, 35.406], [6.922, 11.364, 33.134]]}, "run_times": ["r²SCAN+rVV10 relaxation of a strained layer in VASP, 2 runs (4 to 32 atoms): 134 to 5,507 s each on 16 vCPUs (AMD EPYC).", "r²SCAN and HSE06 levels of a strained layer in VASP, 2 runs (4 to 32 atoms): 279 to 1,940 s each on 16 vCPUs (AMD EPYC).", "r²SCAN levels of a strained layer, without and with spin–orbit coupling, in VASP, 2 runs (4 to 32 atoms): 91 to 904 s each on 16 vCPUs (AMD EPYC, Intel Xeon).", "r²SCAN relaxation of the superlattice in VASP (128 atoms): 2,078 s on 60 vCPUs (Intel Xeon)."]}